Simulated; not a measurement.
{"subject": "Segregation of Mg to the coincidence interface of Cu(111) with Si-terminated 3C-SiC(111)", "series": ["Guests at the coincidence interface of Cu(111) with Si-terminated 3C-SiC(111), in which the guest changes", "Mg at the interfaces of Cu (fcc), in which the other material or the faces that meet changes"], "method": "Plane-wave PAW r²SCAN, at a cutoff of 450 eV, with no spin–orbit coupling, zero-point energy or entropy. The periodic cell has 163 sites and one guest for every 0.72 nm² of the interface, 9.1 Å from its images. Its size is fixed, and its second interface, whose atoms are held, is 14.4 Å away across the Cu. The learned potential PET-MAD proposed forms at the interface from 25 starts. r²SCAN relaxed 7 of those forms, mostly the likeliest to be lowest. The perfect crystal, in a cell of 108 sites, was searched likewise. The starts had the guest both on sites and in holes, and an atom that it replaces goes to the perfect crystal. A guest beside a vacancy wasn't tried, and a large one may lie lower there. Nor was it tried on the sites of the SiC or inside that, where it may lie lower. Relaxations ran to 0.015 eV/Å, looser than the program's default, on 6 k-points with a Gaussian smearing of 0.25 eV. Each energy is a single point on 34 k-points, at a smearing of 0.15 eV, with a search for lower electronic states, extrapolated to no smearing. In those the program solves a few k-points and interpolates to the rest, which isn't its default, and the search's trials take a coarser mesh. The other cells' meshes are about as dense. The other methods are such single points on r²SCAN's lowest structures, scaled to their own volume of Cu: PBEsol (390 eV, lengths × 0.9964) and RPBE (390 eV, lengths × 1.0269). Neighbours are an element's atoms up to 1.25 times as far as its nearest. A segregation energy is a form's energy less that of the guest's lowest form in the perfect crystal, so a negative one means that the interface binds it. Whether the guest would dissolve or precipitate isn't tested.", "known_errors": "In our tests on 6 cases at interfaces, twice the area moved the lowest segregation energy by 0.04 eV on average (8% of the mean size, and at most 0.11 eV), and the change in the work of separation by 0.07 eV on average (8% of the mean size, and at most 0.18 eV). Harder searches on other potentials found a form over 0.05 eV lower, in the bulk or at the interface, in none of 20 random cases, and on the faces in 4 of 20. None of those tests had a compound wire or SiO2. ", "lab_check": "Too few measurements could be compared to pass or fail our segregation energies at interfaces. Against the only one, a loosely measured enthalpy at Al's interface with Al₂O₃, r²SCAN bound the guest too weakly, by 57% of the measured size.", "clean_interface": {"method": "r²SCAN", "surface_cells_of_wire_and_partner": [13, 9], "angle_between_their_shortest_lattice_vectors_deg": 13.9, "wire_strain_percent": 0, "partner_principal_strains_percent": [-1.4, -1.4], "wire_thickness_A": 14.4, "partner_thickness_A": 10.3, "wire_atoms_in_a_full_layer": 13, "wire_atoms_added_at_the_interface": 0, "wires_outer_layers": [{"atoms": 13, "spacing_from_the_partners_first_layer_A": 2.2}], "pairs_across_the_interface": {"Cu-C": {"shortest_A": 2.81}, "Cu-Si": {"shortest_A": 2.33, "within_2.92_A": {"pairs_per_nm2": 26.4, "mean_A": 2.55}}}, "work_of_separation_J_m2": 3.3, "work_of_parting_one_layer_within_the_wire_J_m2": 2.95, "found_by": "learned potentials' searches over translations and the number of the wire's atoms, with the lowest forms relaxed in r²SCAN. The orientation and termination were chosen, and the interface was kept sharp."}, "in_the_perfect_crystal": [{"form": "in place of Cu", "r²SCAN": {"site_without_the_guest": {"neighbours": "12 Cu at a mean 2.53 Å", "Voronoi_volume_A3": 11.4}, "guest_to_neighbours_A": {"Cu": [2.58, 2.58, 2.58, 2.58, 2.58, 2.58, 2.58, 2.58, 2.58, 2.58, 2.58, 2.58]}, "guest_Voronoi_volume_A3": 12.2, "largest_move_of_the_host_A": 0.05, "guest_Bader_charge_e": 1.59}}], "at_the_interface": [{"form": "in place of Cu, 1.0 Å from the plane", "such_places_per_nm2": 4.17, "r²SCAN": {"site_without_the_guest": {"neighbours": "9 Cu at a mean 2.56 Å, 3 Si at a mean 2.78 Å and 1 C at a mean 2.81 Å", "Voronoi_volume_A3": 12.4}, "guest_to_neighbours_A": {"Cu": [2.52, 2.54, 2.58, 2.59, 2.59, 2.65, 2.65, 2.66, 2.68], "Si": [2.71, 2.76, 2.93], "C": [2.72]}, "guest_Voronoi_volume_A3": 13.0, "largest_move_of_the_host_A": 0.22, "guest_Bader_charge_e": 1.6, "segregation_energy_eV": -0.27}}, {"form": "in place of Cu, 3.2 Å from the plane", "such_places_per_nm2": 4.17, "r²SCAN": {"site_without_the_guest": {"neighbours": "12 Cu at a mean 2.54 Å", "Voronoi_volume_A3": 11.6}, "guest_to_neighbours_A": {"Cu": [2.56, 2.57, 2.57, 2.57, 2.57, 2.59, 2.61, 2.63, 2.64, 2.64, 2.65, 2.66]}, "guest_Voronoi_volume_A3": 12.5, "largest_move_of_the_host_A": 0.19, "guest_Bader_charge_e": 1.59, "segregation_energy_eV": -0.08}}, {"form": "in place of Cu, 1.1 Å from the plane (the roomiest site)", "such_places_per_nm2": 4.17, "r²SCAN": {"site_without_the_guest": {"neighbours": "9 Cu at a mean 2.54 Å, 3 Si at a mean 2.83 Å and 3 C at a mean 3.37 Å", "Voronoi_volume_A3": 12.4}, "guest_to_neighbours_A": {"Cu": [2.49, 2.56, 2.57, 2.58, 2.59, 2.59, 2.6, 2.62, 2.64], "Si": [2.76, 2.79, 3.15], "C": [3.14, 3.52, 3.56]}, "guest_Voronoi_volume_A3": 13.2, "largest_move_of_the_host_A": 0.14, "guest_Bader_charge_e": 1.58, "segregation_energy_eV": -0.07}}, {"form": "in place of Cu, 1.1 Å from the plane", "such_places_per_nm2": 4.17, "r²SCAN": {"site_without_the_guest": {"neighbours": "1 Si at a mean 2.38 Å, 9 Cu at a mean 2.53 Å and 3 C at a mean 3.47 Å", "Voronoi_volume_A3": 12.3}, "guest_off_that_site_A": 0.45, "guest_to_neighbours_A": {"Cu": [2.51, 2.51, 2.56, 2.59, 2.6, 2.65, 2.65, 2.65, 2.67], "Si": [2.62, 2.88, 3.09], "C": [2.81]}, "guest_Voronoi_volume_A3": 13.1, "largest_move_of_the_host_A": 0.42, "guest_Bader_charge_e": 1.6, "segregation_energy_eV": -0.04}}, {"form": "in place of Cu, 3.2 Å from the plane", "such_places_per_nm2": 4.17, "r²SCAN": {"site_without_the_guest": {"neighbours": "12 Cu at a mean 2.54 Å", "Voronoi_volume_A3": 11.5}, "guest_to_neighbours_A": {"Cu": [2.55, 2.56, 2.57, 2.57, 2.58, 2.58, 2.6, 2.6, 2.62, 2.62, 2.64, 2.65]}, "guest_Voronoi_volume_A3": 12.4, "largest_move_of_the_host_A": 0.17, "guest_Bader_charge_e": 1.59, "segregation_energy_eV": -0.02}}, {"form": "in place of Cu, 3.2 Å from the plane", "such_places_per_nm2": 1.39, "r²SCAN": {"site_without_the_guest": {"neighbours": "12 Cu at a mean 2.53 Å", "Voronoi_volume_A3": 11.5}, "guest_to_neighbours_A": {"Cu": [2.57, 2.57, 2.57, 2.58, 2.58, 2.58, 2.6, 2.6, 2.6, 2.61, 2.61, 2.61]}, "guest_Voronoi_volume_A3": 12.3, "largest_move_of_the_host_A": 0.08, "guest_Bader_charge_e": 1.59, "segregation_energy_eV": 0.0}}, {"form": "in place of Cu, 3.2 Å from the plane (the tightest site)", "such_places_per_nm2": 4.17, "r²SCAN": {"site_without_the_guest": {"neighbours": "12 Cu at a mean 2.53 Å", "Voronoi_volume_A3": 11.4}, "guest_to_neighbours_A": {"Cu": [2.57, 2.57, 2.57, 2.57, 2.58, 2.59, 2.59, 2.59, 2.6, 2.6, 2.6, 2.62]}, "guest_Voronoi_volume_A3": 12.2, "largest_move_of_the_host_A": 0.18, "guest_Bader_charge_e": 1.58, "segregation_energy_eV": 0.05}}], "lowest_form": {"segregation_energy_eV": {"r²SCAN": -0.27, "PBEsol": -0.22, "RPBE": -0.25}, "agreement": "The methods agree on the sign. In r²SCAN, PBEsol and RPBE the interface binds the guest. They span 0.05 eV, or 19% of the largest."}, "cohesion": {"method": "The cell is parted between its two materials by 13 Å of vacuum, with a dipole correction, and relaxed. The change in the work of separation is the guest's energy on the faces less that in its lowest form at the interface (Rice and Wang's measure), so a positive one strengthens it and a negative one embrittles it. This is ideal brittle parting, with no plasticity, and it matters only as far as the guest gathers there. r²SCAN relaxed 5 of the potential's forms on the faces. The two materials stay joined at the cell's second interface.", "lab_check": "This sort missed its lab check, of the sign of a guest's effect on adhesion. With the guest in the lowest form that counted on either face, r²SCAN (in some cases r²SCAN+rVV10) had the right sign in 12 of 13 cases where it lowers a measured adhesion, and in 6 of 11 where it raises one (3 of 11 before we found values on oxides' faces unsound, and stopped counting them). With the guest kept on the wire's face those were 9 of 13 and 9 of 11. Most of the measurements are loose, and a bare face can be far more reactive than a real one.", "doubts": ["Some of these results are doubtful; see the notes after them."], "with_the_guest_on_the_face_of_the_wire": {"form": "in place of Cu, 0.5 Å beyond the outermost plane of the face of Cu", "r²SCAN": {"site_without_the_guest": {"neighbours": "9 Cu at a mean 2.52 Å"}, "guest_off_that_site_A": 0.55, "guest_to_neighbours_A": {"Cu": [2.63, 2.63, 2.63, 2.63, 2.64, 2.64, 2.94, 2.94, 2.94]}, "largest_move_of_the_host_A": 0.07, "guest_Bader_charge_e": 1.48, "change_in_work_function_eV": -0.23, "segregation_energy_eV": -0.59}, "change_in_work_of_separation_eV_per_guest": {"r²SCAN": -0.33, "PBEsol": -0.41, "RPBE": -0.1}, "at_this_coverage": {"r²SCAN": {"J_m2": -0.07, "percent_of_the_clean_work": -2.2}}, "agreement": "The methods agree on the sign. In r²SCAN, PBEsol and RPBE it lowers the work of this parting, which isn't the easiest. They span 0.31 eV, or 76% of the largest."}, "with_the_guest_on_the_face_of_the_other_material": {"form": "added, 2.1 Å beyond the outermost plane of the face of SiC", "r²SCAN": {"guest_to_neighbours_A": {"Si": [2.59, 2.59, 2.59], "C": [2.76]}, "largest_move_of_the_host_A": 0.29, "guest_Bader_charge_e": 1.29, "change_in_work_function_eV": -1.68, "segregation_energy_eV": -0.96}, "change_in_work_of_separation_eV_per_guest": {"r²SCAN": -0.69, "PBEsol": -1.29, "RPBE": -0.83}, "at_this_coverage": {"r²SCAN": {"J_m2": -0.15, "percent_of_the_clean_work": -4.7}}, "agreement": "The methods agree on the sign. In r²SCAN, PBEsol and RPBE it lowers the work of separation of the interface. They span 0.60 eV, or 47% of the largest."}, "notes_on_the_results": {"doubts": ["In r²SCAN, PBEsol and RPBE, on the faces, the cell without the guest is magnetic, and the guest can change its moments.", "The clean Cu parts more easily within itself, so this isn't where the joint would break, and its own atoms may also gain by staying on the other face."]}}, "structure": {"about": "The lowest form at the interface, relaxed in r²SCAN, in Å, from the guest outwards. The interface is normal to z.", "cell": [[8.849, 2.189, 0.0], [-6.32, 6.568, 0.0], [0.0, 0.0, 24.691]], "atoms": "Mg 0.00 0.00 0.00; Cu -1.33 -2.13 -0.13; Cu 2.54 -0.04 -0.13; Cu 1.24 2.27 0.01; Cu -1.29 2.24 0.00; Cu 1.31 -2.24 -0.08; Cu 1.23 0.78 -2.21; Cu -0.03 -1.44 -2.22; Cu -2.66 0.04 -0.12; Cu -1.33 0.76 -2.20; Si -0.18 1.62 2.16; C 0.23 -0.13 2.71; Si -1.07 -1.38 2.13; Si 1.94 -0.65 2.11; Cu 2.48 -1.43 -2.20; Cu -0.07 2.94 -2.17; Cu -2.57 -1.41 -2.23; Si -3.12 0.85 2.11; C -1.87 2.07 2.80; C -2.73 -0.86 2.78; C 1.11 2.80 2.80; Si 2.77 2.28 2.11; C -0.59 -3.06 2.80; Si 1.08 -3.54 2.10; C 3.18 0.58 2.78; C 2.35 -2.34 2.78; Cu 1.21 -3.62 -2.17; Cu -3.82 2.17 -0.07; Cu 3.73 0.76 -2.23; Cu 3.82 -2.21 -0.17; Cu 2.44 2.97 -2.18; Cu -1.32 -3.60 -2.20; Cu -2.59 2.93 -2.19; Cu 1.19 -0.68 -4.27; Cu -0.08 1.50 -4.26; Cu -3.87 0.75 -2.20; Cu -1.33 -0.68 -4.27; Si 0.24 -0.14 4.65; Cu 5.01 0.03 -0.22; Cu -0.07 -2.88 -4.27; Cu 2.45 1.51 -4.27; Cu -5.18 0.00 -0.14; Cu -2.61 1.50 -4.26; Si 4.87 0.11 2.11; Si 4.04 -2.81 2.11; Si -1.86 2.06 4.69; Si -2.71 -0.87 4.67; C -1.44 0.34 5.29; Si 1.10 2.78 4.69; C 1.51 1.07 5.29; Si -0.59 -3.06 4.68; C 0.67 -1.84 5.29; Cu 5.01 -1.43 -2.24; Si 3.20 0.58 4.67; Cu 2.45 -2.88 -4.25; Cu 3.72 -0.69 -4.28; C -4.81 1.32 2.77; Si 2.36 -2.33 4.67; Cu 1.18 3.69 -4.25; Cu -2.60 -2.87 -4.28; Cu -1.34 3.68 -4.26; Cu -3.87 -0.68 -4.27; C 5.31 -1.60 2.77; C -0.59 3.27 5.30; C -2.28 -2.57 5.29; Cu -0.09 0.06 -6.32; C 3.62 -1.12 5.29; Cu 6.33 -2.13 -0.15; Cu -6.34 2.27 -0.07; Cu 2.43 0.06 -6.32; Cu 1.17 -2.13 -6.32; Cu 1.16 2.25 -6.32; Cu -1.36 -2.13 -6.32; Si -4.81 1.32 4.67; Cu -5.14 1.51 -4.25; Cu -1.37 2.24 -6.32; Cu -2.63 0.06 -6.32; C -3.55 2.53 5.31; C -4.39 -0.39 5.30; Si 5.31 -1.60 4.66; Si -1.43 0.34 7.19; Si 1.52 1.07 7.19; Si 0.68 -1.84 7.20; Si 7.01 -2.08 2.12; Cu 3.70 -2.14 -6.32; Cu -3.90 2.25 -6.32; Si -0.59 3.26 7.20; C -0.17 1.56 7.81; Si -2.27 -2.58 7.19; C -1.01 -1.37 7.81; Cu 4.96 0.06 -6.32; C 1.95 -0.63 7.82; Si 3.63 -1.12 7.18; Cu -5.16 0.06 -6.32; Si -3.54 2.53 7.20; Si -4.38 -0.39 7.19; C -3.12 0.82 7.82; Cu 1.15 0.80 -8.37; Cu -0.11 -1.39 -8.38; Cu -1.39 0.80 -8.37; C -6.49 1.81 5.31; C 2.79 2.29 7.81; C 1.10 -3.55 7.83; Cu 2.42 -1.40 -8.39; Cu -0.12 2.99 -8.37; Cu -2.65 -1.39 -8.38; Cu 6.22 -2.13 -6.32; Cu 3.67 0.80 -8.38; Cu 1.14 -3.58 -8.40; C 4.89 0.10 7.81; Cu -1.38 -3.57 -8.38; Cu 2.40 3.00 -8.38; C 4.04 -2.82 7.82; Cu -2.65 2.98 -8.38; Cu -6.42 2.25 -6.32; Cu -3.92 0.80 -8.38; Cu 4.94 -1.39 -8.38; Si -0.16 1.55 9.72; Si -6.49 1.81 7.20; Si -1.00 -1.37 9.72; Si 1.95 -0.63 9.72; Si -3.11 0.81 9.72; C 0.27 -0.15 10.29; Si 2.78 2.29 9.72; Si 1.10 -3.55 9.74; Cu 1.16 -0.65 -10.44; Cu -0.14 1.54 -10.42; Cu -1.39 -0.65 -10.43; C -1.85 2.04 10.29; C 6.99 -2.08 7.82; C 1.10 2.78 10.29; C -2.68 -0.90 10.34; Cu 2.38 1.56 -10.43; C -0.59 -3.07 10.35; Cu -0.13 -2.82 -10.47; C 3.22 0.59 10.34; Si 4.90 0.09 9.70; C 2.37 -2.33 10.35; Cu -2.69 1.51 -10.44; Si 4.05 -2.83 9.72; Cu 3.66 -0.66 -10.44; Cu 2.39 -2.86 -10.46; Cu -2.67 -2.82 -10.44; Cu 1.11 3.76 -10.44; Cu -1.41 3.71 -10.43; Cu -3.95 -0.65 -10.44; C -4.79 1.31 10.35; C 5.30 -1.60 10.34; Cu -5.22 1.55 -10.46; Si 6.99 -2.09 9.72; Cu -0.07 0.08 12.24; Cu 1.17 -2.08 12.15; Cu -1.38 -2.13 12.16; Cu 2.44 0.19 12.21; Cu -2.64 -0.01 12.21; Cu 1.07 2.37 12.24; Cu -1.48 2.21 12.24; Cu 3.58 -2.12 12.16; Cu -3.98 2.22 12.15; Cu 4.90 0.09 12.16; Cu -5.21 0.15 12.16; Cu 6.04 -2.08 12.21; Cu -6.53 2.34 12.15"}, "run_times": ["relaxations with the learned potential PET-MAD, which propose the guest's sites, 3 runs (108 to 163 atoms): 161 to 369 s each on 16 vCPUs (AMD EPYC).", "r²SCAN relaxation, 13 runs (108 to 163 atoms): 95 to 590 s each on 8 vCPUs (AMD EPYC, Intel Xeon).", "r²SCAN single point, with a search for lower electronic states, in the DFT code, 8 runs (108 to 163 atoms): 354 to 1,170 s each on 16 vCPUs (AMD EPYC, Intel Xeon).", "r²SCAN single point, with a search for lower electronic states, in the DFT code, 4 runs (108 to 163 atoms): 30 to 89 s each on one H200.", "PBEsol stresses of the perfect crystal, for its lattice, in the DFT code (1 atoms): 4 s on 16 vCPUs (AMD EPYC).", "PBEsol single point, with a search for lower electronic states, in the DFT code, 2 runs (108 atoms): 428 to 551 s each on 8 vCPUs (AMD EPYC, Intel Xeon).", "RPBE stresses of the perfect crystal, for its lattice, in the DFT code (1 atoms): 5 s on 16 vCPUs (AMD EPYC).", "RPBE single point, with a search for lower electronic states, in the DFT code, 2 runs (108 atoms): 426 to 583 s each on 8 vCPUs (AMD EPYC, Intel Xeon).", "PBEsol single point, with a search for lower electronic states, in the DFT code, 4 runs (163 atoms): 22 to 76 s each on one H200.", "RPBE single point, with a search for lower electronic states, in the DFT code, 4 runs (163 atoms): 23 to 63 s each on one H200.", "r²SCAN relaxation, 4 runs (163 atoms): 16 to 38 s each on one H200.", "r²SCAN relaxation, 3 runs (163 to 164 atoms): 2,669 to 3,507 s each on 16 vCPUs (Intel Xeon).", "r²SCAN single point, with a search for lower electronic states, in the DFT code (164 atoms): 108 s on one H100.", "PBEsol single point, with a search for lower electronic states, in the DFT code (164 atoms): 534 s on 32 vCPUs (AMD EPYC).", "RPBE single point, with a search for lower electronic states, in the DFT code (164 atoms): 1,600 s on 32 vCPUs (Intel Xeon)."]}